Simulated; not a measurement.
{"formula": "KCd(OCN)3", "space_group": "Pnma", "property": "Bader charges", "method": {"name": "r²SCAN, with Bader's analysis of the density", "program": "our DFT code", "known_error": "In our tests on over 100 crystals, our DFT code's and VASP's mean charges of an element differed by 0.01 e in the median, and by about 0.3 e at most, in perchlorates, where our DFT code's match a calculation with all the electrons."}, "notes": ["A Bader charge is not an oxidation state: in a salt it's usually smaller, and in an alloy it also counts how the atoms share the space.", "Our own script averages the atoms' charges, and gives any maximum of the density on a bond between two like atoms of a non-metal or metalloid to those atoms.", "The remaining notes are on the crystal's structure and ground state.", "The gap in r²SCAN is typically 20 to 30% too narrow, by our tests."], "structure": {"cell": {"a": 10.065, "b": 3.68, "c": 18.256}, "sites": [["K", "4c", 0.0732, 0.25, 0.163], ["Cd", "4c", 0.1371, 0.25, 0.5442], ["C", "4c", 0.0794, 0.25, 0.3739], ["C", "4c", 0.1351, 0.25, 0.9717], ["C", "4c", 0.1491, 0.25, 0.7156], ["O", "4c", 0.0377, 0.25, 0.9346], ["O", "4c", 0.0884, 0.25, 0.7719], ["O", "4c", 0.1341, 0.25, 0.3166], ["N", "4c", 0.022, 0.25, 0.432], ["N", "4c", 0.2122, 0.25, 0.6602], ["N", "4c", 0.2323, 0.25, 0.0095]], "relaxed_in": "r²SCAN", "starting_structure": "a calculated one from the Materials Project"}, "values": {"mean_charges_e": {"K": 0.9, "Cd": 1.35, "C": 2.04, "O": -1.26, "N": -1.52}, "mean_basin_volumes_Å3": {"K": 19.2, "Cd": 15.1, "C": 6.4, "O": 19.5, "N": 17.8}}, "ground_state": {"method": "r²SCAN", "program": "our DFT code", "energy_above_hull_meV_per_atom": 63, "magnetic_order": "none"}, "notes_on_the_results": {"notes": ["The basins leave out 2% of the cell, where the density is under 0.001 electrons per bohr³."]}, "run_times": {"this_property": ["Our DFT code, r²SCAN single point with Bader charges (44 atoms, 72 k-points): 23 s on 16 vCPUs (AMD EPYC)."]}}